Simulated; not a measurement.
{"formula": "Rb2LiNbS4", "space_group": "P-1", "property": "refractive index and optical absorption", "method": {"name": "r²SCAN+rVV10 by independent particles, moved to HSE06's gap, without excitons, local fields, phonons or spin–orbit coupling", "program": "dft", "known_error": "In our tests on 54 crystals with direct gaps over 1.2 eV, it missed the refractive index measured below the gap by 3% on average, while Abbe numbers were about a quarter too high, and absorption near the edge was often only half the measured."}, "notes": ["The onsets share the error of HSE06's gap. In our tests on 150 semiconductors to which it gave 1 to 4 eV, HSE06 missed the measured gap by 0.3 eV on average, and was up to about 1 eV too narrow in ionic ones.", "The remaining notes are on the crystal's structure and ground state.", "The gap in r²SCAN+rVV10 is typically 20 to 30% too narrow, by our tests."], "structure": {"cell": {"a": 7.022, "b": 11.386, "c": 11.812, "alpha": 71.78, "beta": 87.56, "gamma": 83.17}, "sites": [["Rb", "2i", 0.1748, 0.0967, 0.2535], ["Rb", "2i", 0.2357, 0.6284, 0.7212], ["Rb", "2i", 0.2516, 0.651, 0.3473], ["Rb", "2i", 0.2515, 0.1559, 0.8563], ["Li", "2i", 0.2784, 0.4779, 0.0702], ["Li", "2i", 0.3285, 0.9896, 0.5863], ["Nb", "2i", 0.2761, 0.2745, 0.4864], ["Nb", "2i", 0.2856, 0.7702, 0.9871], ["S", "2i", 0.0308, 0.6628, 0.992], ["S", "2i", 0.0453, 0.1438, 0.5354], ["S", "2i", 0.2313, 0.8984, 0.1008], ["S", "2i", 0.2471, 0.4045, 0.5986], ["S", "2i", 0.2592, 0.379, 0.288], ["S", "2i", 0.3402, 0.8828, 0.7948], ["S", "2i", 0.4409, 0.8527, 0.4672], ["S", "2i", 0.4644, 0.3765, 0.9335]], "relaxed_in": "r²SCAN+rVV10", "starting_structure": "a measured one from the Crystallography Open Database"}, "values": {"refractive_index_at_long_wavelengths": 2.12, "electronic_permittivity": 4.49, "refractive_index_at_589_nm": 2.25, "refractive_index_at_589_nm_by_polarisation": {"at 24° from a": 2.22, "nearly perpendicular to the ab plane": 2.25, "at 16° from b": 2.27}, "birefringence_at_long_wavelengths": 0.047, "birefringence_at_589_nm": 0.053, "abbe_number": 10, "onset_of_direct_absorption_at_1_per_μm_eV": 3.4, "onset_above_band_gap_eV": 0.15, "onset_of_direct_absorption_at_10_per_μm_eV": 3.51, "direct_absorption_at_589_nm_per_μm": 0, "efficiency_of_an_ideal_solar_cell_0.5_μm_thick_by_direct_absorption_percent": 1.7}, "ground_state": {"method": "r²SCAN+rVV10", "program": "dft", "energy_above_hull_meV_per_atom": 0, "magnetic_order": "none"}, "notes_on_the_results": {"notes": ["Every transition is moved up by 0.62 eV, which makes the least direct gap 3.30 eV, as in HSE06. The band gap in HSE06 is 3.25 eV, and without phonons nothing is absorbed between the two.", "The transition across r²SCAN+rVV10's least direct gap, at Γ, is forbidden or nearly so: its Kane energy 2|p|²/m is under 0.01 eV. The first transition at that point whose mean Kane energy is 1 eV or more lies 0.22 eV higher.", "Some polarisation reaches 1 per μm at 3.38 eV, and at 3.47 eV all of them do, a spread of 0.09 eV. The first polarisation lies at 33° from a and the last at 25° from c, 69° apart.", "Up to 10 eV, the mean ε₂, smoothed, has peaks of 5.5 at 3.9 eV, 6.6 at 4.9 eV and 4.5 at 6.6 eV."]}, "run_times": {"this_property": ["HSE06 single point with band energies (32 atoms, 8 k-points, bands at 4 k-points): 51 s on 32 vCPUs (AMD EPYC).", "r²SCAN+rVV10 single point with independent-particle optics, 2 runs (32 atoms, 24 k-points): 42 s (1 k-point for the optics, 87 empty bands) and 17 min (178 empty bands) on 16 vCPUs (AMD EPYC).", "Together these used 5.2 vCPU-hours."]}}